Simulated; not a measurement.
{"series": "interstitial O in a stack of amorphous Al₂O₃ on monolayer WSe₂, by its depth at interface 1, monolayer WSe₂ under amorphous Al₂O₃", "what_changes": "its depth, and with it the local bonds and strain, and the potential of any built-in field, which in a glass is an accident of this small cell", "about": "These values are gathered from the members' own records, and the series may have further members that aren't given here. A pair of members is compared in the methods that have both. The methods disagree on it if two put it in opposite orders, each by more than any stated margin, and it's otherwise too close to tell if one is within that margin. Signs are counted likewise. A percentage is null where the mean size is within the margin. Agreement between methods doesn't show that they're right.", "quantities": [{"quantity": "the formation energy of charge 0, in eV, with atoms exchanged with their elements", "methods_and_checks": ["Plane-wave PAW DFT, with waves that fade out about a cutoff of 510 eV and end at 561, the one k-point (¼, ¼, ¼) and 0.01 eV of Gaussian smearing. The meta-GGA r²SCAN and the screened hybrid HSE06 each relaxed all the atoms, at a fixed lattice. In this stack r²SCAN has rVV10 and HSE06 has D3(BJ), and the others have no dispersion. In the model that corrects for periodic images, the sheet has its bulk crystal's permittivities over one layer's spacing, and a further 0.6 Å of vacuum, with smoothed edges, parts it from the insulator on each side. That width was fitted to the far atoms' potentials in 58 charged states of such stacks with glasses, and in five with h-BN. Each cell is a periodic stack of 200 to 350 atoms or so, and a charge's images are corrected for in a model of layered dielectrics. Each charge has the lowest form that a search found near that site with the charge kept at the defect. Where a level lies outside the stack's gap, one of its charges is only metastable, and may lie several eV over a form that gives its carrier to the bands. A layer's band edges are calculated apart, in the same functional on a k-mesh, and lined up by the potential at its inner atoms. They are the bulk material's, and lack a thin layer's confinement, though a monolayer's are those of the lone sheet. A crystal's have r²SCAN's shift from spin–orbit coupling, which nothing else has, and a glass's lie in the tails of its bands. Against 10 measured levels of dangling bonds at Si and SiC under SiO₂, HSE06 was 0.58 eV off on average (28% of the gap). That failed our check, as it did no better between like cases than predicting no change. On Si its +1/0 levels were on average 0.31 eV too low (28%), and its 0/−1 levels 0.13 eV too high (12%). On SiC those of a C adatom over a second-layer C, which may not be the measured centre, were 2.01 eV too high (62%). Against 46 measured levels of main-group defects in bulk crystals, placed in the middle of such stacks' channels, HSE06 gave a value for 43, and was 0.13 eV off on average (7% of the gap). That missed our marks, but beat predicting no change between like cases. Against 24 measured levels of transition metals placed likewise, HSE06 was 0.18 eV off on average (13% of the gap). That passed our check. Against 9 measured levels in insulators, which are less surely assigned, HSE06 gave a value for 7, and was 0.54 eV off on average (8% of the insulator's calculated gap), mostly too low. That missed our marks, but beat predicting no change between like cases. Against 36 measured valence offsets at insulators, HSE06 was 0.73 eV off on average (36% of their size), mostly too low. That missed our marks, but beat predicting no change between like cases. HSE06's isotropic hyperfine couplings were a median of 22% from 9 measured ones. That missed our marks, but beat predicting no change between like cases."], "members": [{"member": "0.4 Å into the monolayer WSe₂ from interface 1, monolayer WSe₂ under amorphous Al₂O₃ (started beside Se30)", "note": "In HSE06's charge 0 and −1 the whole sheet has slid along the film, as only so small a cell allows. That is in its energy. In HSE06's charge 0 and −1 the atoms that have moved or rebonded reach nearly or right across the cell, so that form may need its own periodic images. In HSE06 the far atoms' potential fits the model of charge −2 poorly, so its correction is less sure.", "HSE06": -0.76, "r²SCAN": -0.85}, {"member": "0.4 Å into the monolayer WSe₂ from interface 1, monolayer WSe₂ under amorphous Al₂O₃ (started beside O147)", "note": "In HSE06's charge 0 and −1 the whole sheet has slid along the film, as only so small a cell allows. That is in its energy. In HSE06's charge 0 and −1 the atoms that have moved or rebonded reach nearly or right across the cell, so that form may need its own periodic images. In HSE06 the far atoms' potential fits the model of charge −2 poorly, so its correction is less sure.", "HSE06": -0.76, "r²SCAN": -0.85}, {"member": "0.3 Å into the monolayer WSe₂ from interface 1, monolayer WSe₂ under amorphous Al₂O₃ (started beside O201)", "note": "In charge −1 the atoms ended in different forms in HSE06 and r²SCAN, so part of their difference is one of structure. In HSE06's charge −1 the stack has rebonded well beyond the defect, and an atom over 5 Å away has moved by over 1 Å. Its energy and levels include that rearrangement. In HSE06's charge −1 the whole sheet has slid along the film, as only so small a cell allows. That is in its energy. In HSE06's charge −2 one of the stack's own H atoms has left its bond (O154–H214), which makes another defect. Its energy and levels include that reaction. In HSE06's charge −1 and −2 the added atom has pushed one of the stack's own over 2 Å away. The place given is the added atom's, and the trap may lie several Å from it. In HSE06's charge −1 the atoms that have moved or rebonded reach nearly or right across the cell, so that form may need its own periodic images. ", "HSE06": -0.36, "HISS": -0.2, "r²SCAN": -0.49}, {"member": "2.7 Å into the amorphous Al₂O₃ from interface 1, monolayer WSe₂ under amorphous Al₂O₃ (started beside O191)", "HSE06": 0.61, "HISS": 0.76, "r²SCAN": 0.56}, {"member": "3.8 Å into the amorphous Al₂O₃ from interface 1, monolayer WSe₂ under amorphous Al₂O₃ (started beside O164)", "note": "In charge −1 the atoms ended in different forms in HSE06 and r²SCAN, so part of their difference is one of structure. In HSE06's charge 0, −1 and −2 the added atom has pushed one of the stack's own over 2 Å away. The place given is the added atom's, and the trap may lie several Å from it.", "HSE06": 0.61, "HISS": 0.76, "r²SCAN": 0.56}]}, {"quantity": "the level 0/−1, in eV over the valence edge of monolayer WSe₂", "methods_and_checks": ["Plane-wave PAW DFT, with waves that fade out about a cutoff of 510 eV and end at 561, the one k-point (¼, ¼, ¼) and 0.01 eV of Gaussian smearing. The meta-GGA r²SCAN and the screened hybrid HSE06 each relaxed all the atoms, at a fixed lattice. In this stack r²SCAN has rVV10 and HSE06 has D3(BJ), and the others have no dispersion. In the model that corrects for periodic images, the sheet has its bulk crystal's permittivities over one layer's spacing, and a further 0.6 Å of vacuum, with smoothed edges, parts it from the insulator on each side. That width was fitted to the far atoms' potentials in 58 charged states of such stacks with glasses, and in five with h-BN. Each cell is a periodic stack of 200 to 350 atoms or so, and a charge's images are corrected for in a model of layered dielectrics. Each charge has the lowest form that a search found near that site with the charge kept at the defect. Where a level lies outside the stack's gap, one of its charges is only metastable, and may lie several eV over a form that gives its carrier to the bands. A layer's band edges are calculated apart, in the same functional on a k-mesh, and lined up by the potential at its inner atoms. They are the bulk material's, and lack a thin layer's confinement, though a monolayer's are those of the lone sheet. A crystal's have r²SCAN's shift from spin–orbit coupling, which nothing else has, and a glass's lie in the tails of its bands. Against 10 measured levels of dangling bonds at Si and SiC under SiO₂, HSE06 was 0.58 eV off on average (28% of the gap). That failed our check, as it did no better between like cases than predicting no change. On Si its +1/0 levels were on average 0.31 eV too low (28%), and its 0/−1 levels 0.13 eV too high (12%). On SiC those of a C adatom over a second-layer C, which may not be the measured centre, were 2.01 eV too high (62%). Against 46 measured levels of main-group defects in bulk crystals, placed in the middle of such stacks' channels, HSE06 gave a value for 43, and was 0.13 eV off on average (7% of the gap). That missed our marks, but beat predicting no change between like cases. Against 24 measured levels of transition metals placed likewise, HSE06 was 0.18 eV off on average (13% of the gap). That passed our check. Against 9 measured levels in insulators, which are less surely assigned, HSE06 gave a value for 7, and was 0.54 eV off on average (8% of the insulator's calculated gap), mostly too low. That missed our marks, but beat predicting no change between like cases. Against 36 measured valence offsets at insulators, HSE06 was 0.73 eV off on average (36% of their size), mostly too low. That missed our marks, but beat predicting no change between like cases. HSE06's isotropic hyperfine couplings were a median of 22% from 9 measured ones. That missed our marks, but beat predicting no change between like cases."], "members": [{"member": "in charge 0, 0.4 Å into the monolayer WSe₂ from interface 1, monolayer WSe₂ under amorphous Al₂O₃; in charge −1, 0.3 Å into the monolayer WSe₂ from interface 1, monolayer WSe₂ under amorphous Al₂O₃ (started beside Se30)", "note": "In HSE06 these two charges are never the lowest together. In HSE06's charge 0 and −1 the whole sheet has slid along the film, as only so small a cell allows. That is in its energy. In HSE06's charge 0 and −1 the atoms that have moved or rebonded reach nearly or right across the cell, so that form may need its own periodic images. In HSE06 the far atoms' potential fits the model of charge −2 poorly, so its correction is less sure.", "HSE06": 1.19, "HISS": 1.25, "TASK": 1.2, "r²SCAN": 0.89}, {"member": "in charge 0, 0.4 Å into the monolayer WSe₂ from interface 1, monolayer WSe₂ under amorphous Al₂O₃; in charge −1, 0.3 Å into the monolayer WSe₂ from interface 1, monolayer WSe₂ under amorphous Al₂O₃ (started beside O147)", "note": "In HSE06 these two charges are never the lowest together. In HSE06's charge 0 and −1 the whole sheet has slid along the film, as only so small a cell allows. That is in its energy. In HSE06's charge 0 and −1 the atoms that have moved or rebonded reach nearly or right across the cell, so that form may need its own periodic images. In HSE06 the far atoms' potential fits the model of charge −2 poorly, so its correction is less sure.", "HSE06": 1.19, "HISS": 1.25, "TASK": 1.2, "r²SCAN": 0.89}, {"member": "in charge 0, 0.3 Å into the monolayer WSe₂ from interface 1, monolayer WSe₂ under amorphous Al₂O₃; in charge −1, 0.0 Å into the amorphous Al₂O₃ from interface 1, monolayer WSe₂ under amorphous Al₂O₃ (started beside O201)", "note": "In HSE06 these two charges are never the lowest together. In charge −1 the atoms ended in different forms in HSE06 and r²SCAN, so part of their difference is one of structure. In HSE06's charge −1 the stack has rebonded well beyond the defect, and an atom over 5 Å away has moved by over 1 Å. Its energy and levels include that rearrangement. In HSE06's charge −1 the whole sheet has slid along the film, as only so small a cell allows. That is in its energy. In HSE06's charge −2 one of the stack's own H atoms has left its bond (O154–H214), which makes another defect. Its energy and levels include that reaction. In HSE06's charge −1 and −2 the added atom has pushed one of the stack's own over 2 Å away. The place given is the added atom's, and the trap may lie several Å from it. In HSE06's charge −1 the atoms that have moved or rebonded reach nearly or right across the cell, so that form may need its own periodic images. ", "HSE06": 1.03, "HISS": 1.14, "TASK": 1.21, "r²SCAN": 0.95}, {"member": "in charge 0, 2.7 Å into the amorphous Al₂O₃ from interface 1, monolayer WSe₂ under amorphous Al₂O₃; in charge −1, 3.0 Å into the amorphous Al₂O₃ from interface 1, monolayer WSe₂ under amorphous Al₂O₃ (started beside O191)", "note": "In HSE06 these two charges are never the lowest together.", "HSE06": 0.19, "HISS": 0.3, "r²SCAN": -0.26}, {"member": "in charge 0, 3.8 Å into the amorphous Al₂O₃ from interface 1, monolayer WSe₂ under amorphous Al₂O₃; in charge −1, 3.8 Å into the amorphous Al₂O₃ from interface 1, monolayer WSe₂ under amorphous Al₂O₃ (started beside O164)", "note": "In HSE06 these two charges are never the lowest together. In charge −1 the atoms ended in different forms in HSE06 and r²SCAN, so part of their difference is one of structure. In HSE06's charge 0, −1 and −2 the added atom has pushed one of the stack's own over 2 Å away. The place given is the added atom's, and the trap may lie several Å from it."}]}, {"quantity": "the formation energy of charge −1, in eV, with atoms exchanged with their elements and the Fermi level at the valence edge of monolayer WSe₂", "methods_and_checks": ["Plane-wave PAW DFT, with waves that fade out about a cutoff of 510 eV and end at 561, the one k-point (¼, ¼, ¼) and 0.01 eV of Gaussian smearing. The meta-GGA r²SCAN and the screened hybrid HSE06 each relaxed all the atoms, at a fixed lattice. In this stack r²SCAN has rVV10 and HSE06 has D3(BJ), and the others have no dispersion. In the model that corrects for periodic images, the sheet has its bulk crystal's permittivities over one layer's spacing, and a further 0.6 Å of vacuum, with smoothed edges, parts it from the insulator on each side. That width was fitted to the far atoms' potentials in 58 charged states of such stacks with glasses, and in five with h-BN. Each cell is a periodic stack of 200 to 350 atoms or so, and a charge's images are corrected for in a model of layered dielectrics. Each charge has the lowest form that a search found near that site with the charge kept at the defect. Where a level lies outside the stack's gap, one of its charges is only metastable, and may lie several eV over a form that gives its carrier to the bands. A layer's band edges are calculated apart, in the same functional on a k-mesh, and lined up by the potential at its inner atoms. They are the bulk material's, and lack a thin layer's confinement, though a monolayer's are those of the lone sheet. A crystal's have r²SCAN's shift from spin–orbit coupling, which nothing else has, and a glass's lie in the tails of its bands. Against 10 measured levels of dangling bonds at Si and SiC under SiO₂, HSE06 was 0.58 eV off on average (28% of the gap). That failed our check, as it did no better between like cases than predicting no change. On Si its +1/0 levels were on average 0.31 eV too low (28%), and its 0/−1 levels 0.13 eV too high (12%). On SiC those of a C adatom over a second-layer C, which may not be the measured centre, were 2.01 eV too high (62%). Against 46 measured levels of main-group defects in bulk crystals, placed in the middle of such stacks' channels, HSE06 gave a value for 43, and was 0.13 eV off on average (7% of the gap). That missed our marks, but beat predicting no change between like cases. Against 24 measured levels of transition metals placed likewise, HSE06 was 0.18 eV off on average (13% of the gap). That passed our check. Against 9 measured levels in insulators, which are less surely assigned, HSE06 gave a value for 7, and was 0.54 eV off on average (8% of the insulator's calculated gap), mostly too low. That missed our marks, but beat predicting no change between like cases. Against 36 measured valence offsets at insulators, HSE06 was 0.73 eV off on average (36% of their size), mostly too low. That missed our marks, but beat predicting no change between like cases. HSE06's isotropic hyperfine couplings were a median of 22% from 9 measured ones. That missed our marks, but beat predicting no change between like cases."], "members": [{"member": "0.3 Å into the monolayer WSe₂ from interface 1, monolayer WSe₂ under amorphous Al₂O₃ (started beside Se30)", "note": "In HSE06's charge 0 and −1 the whole sheet has slid along the film, as only so small a cell allows. That is in its energy. In HSE06's charge 0 and −1 the atoms that have moved or rebonded reach nearly or right across the cell, so that form may need its own periodic images. In HSE06 the far atoms' potential fits the model of charge −2 poorly, so its correction is less sure.", "HSE06": 0.43, "HISS": 0.61, "r²SCAN": 0.04}, {"member": "0.3 Å into the monolayer WSe₂ from interface 1, monolayer WSe₂ under amorphous Al₂O₃ (started beside O147)", "note": "In HSE06's charge 0 and −1 the whole sheet has slid along the film, as only so small a cell allows. That is in its energy. In HSE06's charge 0 and −1 the atoms that have moved or rebonded reach nearly or right across the cell, so that form may need its own periodic images. In HSE06 the far atoms' potential fits the model of charge −2 poorly, so its correction is less sure.", "HSE06": 0.43, "HISS": 0.61, "r²SCAN": 0.04}, {"member": "0.0 Å into the amorphous Al₂O₃ from interface 1, monolayer WSe₂ under amorphous Al₂O₃ (started beside O201)", "note": "In charge −1 the atoms ended in different forms in HSE06 and r²SCAN, so part of their difference is one of structure. In HSE06's charge −1 the stack has rebonded well beyond the defect, and an atom over 5 Å away has moved by over 1 Å. Its energy and levels include that rearrangement. In HSE06's charge −1 the whole sheet has slid along the film, as only so small a cell allows. That is in its energy. In HSE06's charge −2 one of the stack's own H atoms has left its bond (O154–H214), which makes another defect. Its energy and levels include that reaction. In HSE06's charge −1 and −2 the added atom has pushed one of the stack's own over 2 Å away. The place given is the added atom's, and the trap may lie several Å from it. In HSE06's charge −1 the atoms that have moved or rebonded reach nearly or right across the cell, so that form may need its own periodic images. ", "HSE06": 0.67, "HISS": 0.94}, {"member": "3.0 Å into the amorphous Al₂O₃ from interface 1, monolayer WSe₂ under amorphous Al₂O₃ (started beside O191)", "HSE06": 0.8, "HISS": 1.06, "r²SCAN": 0.3}, {"member": "3.8 Å into the amorphous Al₂O₃ from interface 1, monolayer WSe₂ under amorphous Al₂O₃ (started beside O164)", "note": "In charge −1 the atoms ended in different forms in HSE06 and r²SCAN, so part of their difference is one of structure. In HSE06's charge 0, −1 and −2 the added atom has pushed one of the stack's own over 2 Å away. The place given is the added atom's, and the trap may lie several Å from it."}]}, {"quantity": "the level 0/−2, in eV over the valence edge of monolayer WSe₂", "methods_and_checks": ["Plane-wave PAW DFT, with waves that fade out about a cutoff of 510 eV and end at 561, the one k-point (¼, ¼, ¼) and 0.01 eV of Gaussian smearing. The meta-GGA r²SCAN and the screened hybrid HSE06 each relaxed all the atoms, at a fixed lattice. In this stack r²SCAN has rVV10 and HSE06 has D3(BJ), and the others have no dispersion. In the model that corrects for periodic images, the sheet has its bulk crystal's permittivities over one layer's spacing, and a further 0.6 Å of vacuum, with smoothed edges, parts it from the insulator on each side. That width was fitted to the far atoms' potentials in 58 charged states of such stacks with glasses, and in five with h-BN. Each cell is a periodic stack of 200 to 350 atoms or so, and a charge's images are corrected for in a model of layered dielectrics. Each charge has the lowest form that a search found near that site with the charge kept at the defect. Where a level lies outside the stack's gap, one of its charges is only metastable, and may lie several eV over a form that gives its carrier to the bands. A layer's band edges are calculated apart, in the same functional on a k-mesh, and lined up by the potential at its inner atoms. They are the bulk material's, and lack a thin layer's confinement, though a monolayer's are those of the lone sheet. A crystal's have r²SCAN's shift from spin–orbit coupling, which nothing else has, and a glass's lie in the tails of its bands. Against 10 measured levels of dangling bonds at Si and SiC under SiO₂, HSE06 was 0.58 eV off on average (28% of the gap). That failed our check, as it did no better between like cases than predicting no change. On Si its +1/0 levels were on average 0.31 eV too low (28%), and its 0/−1 levels 0.13 eV too high (12%). On SiC those of a C adatom over a second-layer C, which may not be the measured centre, were 2.01 eV too high (62%). Against 46 measured levels of main-group defects in bulk crystals, placed in the middle of such stacks' channels, HSE06 gave a value for 43, and was 0.13 eV off on average (7% of the gap). That missed our marks, but beat predicting no change between like cases. Against 24 measured levels of transition metals placed likewise, HSE06 was 0.18 eV off on average (13% of the gap). That passed our check. Against 9 measured levels in insulators, which are less surely assigned, HSE06 gave a value for 7, and was 0.54 eV off on average (8% of the insulator's calculated gap), mostly too low. That missed our marks, but beat predicting no change between like cases. Against 36 measured valence offsets at insulators, HSE06 was 0.73 eV off on average (36% of their size), mostly too low. That missed our marks, but beat predicting no change between like cases. HSE06's isotropic hyperfine couplings were a median of 22% from 9 measured ones. That missed our marks, but beat predicting no change between like cases."], "members": [{"member": "in charge 0, 0.4 Å into the monolayer WSe₂ from interface 1, monolayer WSe₂ under amorphous Al₂O₃; in charge −2, 0.5 Å into the amorphous Al₂O₃ from interface 1, monolayer WSe₂ under amorphous Al₂O₃ (started beside Se30)", "note": "In HSE06's charge 0 and −1 the whole sheet has slid along the film, as only so small a cell allows. That is in its energy. In HSE06's charge 0 and −1 the atoms that have moved or rebonded reach nearly or right across the cell, so that form may need its own periodic images. In HSE06 the far atoms' potential fits the model of charge −2 poorly, so its correction is less sure.", "HSE06": 0.65, "HISS": 0.69, "r²SCAN": 0.38}, {"member": "in charge 0, 0.4 Å into the monolayer WSe₂ from interface 1, monolayer WSe₂ under amorphous Al₂O₃; in charge −2, 0.5 Å into the amorphous Al₂O₃ from interface 1, monolayer WSe₂ under amorphous Al₂O₃ (started beside O147)", "note": "In HSE06's charge 0 and −1 the whole sheet has slid along the film, as only so small a cell allows. That is in its energy. In HSE06's charge 0 and −1 the atoms that have moved or rebonded reach nearly or right across the cell, so that form may need its own periodic images. In HSE06 the far atoms' potential fits the model of charge −2 poorly, so its correction is less sure.", "HSE06": 0.65, "HISS": 0.69, "r²SCAN": 0.38}, {"member": "in charge 0, 0.3 Å into the monolayer WSe₂ from interface 1, monolayer WSe₂ under amorphous Al₂O₃; in charge −2, 0.5 Å into the amorphous Al₂O₃ from interface 1, monolayer WSe₂ under amorphous Al₂O₃ (started beside O201)", "note": "In charge −1 the atoms ended in different forms in HSE06 and r²SCAN, so part of their difference is one of structure. In HSE06's charge −1 the stack has rebonded well beyond the defect, and an atom over 5 Å away has moved by over 1 Å. Its energy and levels include that rearrangement. In HSE06's charge −1 the whole sheet has slid along the film, as only so small a cell allows. That is in its energy. In HSE06's charge −2 one of the stack's own H atoms has left its bond (O154–H214), which makes another defect. Its energy and levels include that reaction. In HSE06's charge −1 and −2 the added atom has pushed one of the stack's own over 2 Å away. The place given is the added atom's, and the trap may lie several Å from it. In HSE06's charge −1 the atoms that have moved or rebonded reach nearly or right across the cell, so that form may need its own periodic images. ", "HSE06": 0.22, "HISS": 0.24, "TASK": 0.15, "r²SCAN": 0.03}, {"member": "in charge 0, 2.7 Å into the amorphous Al₂O₃ from interface 1, monolayer WSe₂ under amorphous Al₂O₃; in charge −2, 2.8 Å into the amorphous Al₂O₃ from interface 1, monolayer WSe₂ under amorphous Al₂O₃ (started beside O191)", "HSE06": -0.19, "HISS": -0.14, "TASK": -0.52, "r²SCAN": -0.47}, {"member": "in charge 0, 3.8 Å into the amorphous Al₂O₃ from interface 1, monolayer WSe₂ under amorphous Al₂O₃; in charge −2, 3.6 Å into the amorphous Al₂O₃ from interface 1, monolayer WSe₂ under amorphous Al₂O₃ (started beside O164)", "note": "In charge −1 the atoms ended in different forms in HSE06 and r²SCAN, so part of their difference is one of structure. In HSE06's charge 0, −1 and −2 the added atom has pushed one of the stack's own over 2 Å away. The place given is the added atom's, and the trap may lie several Å from it.", "TASK": -0.08, "r²SCAN": 0.02}]}, {"quantity": "the level −1/−2, in eV over the valence edge of monolayer WSe₂", "methods_and_checks": ["Plane-wave PAW DFT, with waves that fade out about a cutoff of 510 eV and end at 561, the one k-point (¼, ¼, ¼) and 0.01 eV of Gaussian smearing. The meta-GGA r²SCAN and the screened hybrid HSE06 each relaxed all the atoms, at a fixed lattice. In this stack r²SCAN has rVV10 and HSE06 has D3(BJ), and the others have no dispersion. In the model that corrects for periodic images, the sheet has its bulk crystal's permittivities over one layer's spacing, and a further 0.6 Å of vacuum, with smoothed edges, parts it from the insulator on each side. That width was fitted to the far atoms' potentials in 58 charged states of such stacks with glasses, and in five with h-BN. Each cell is a periodic stack of 200 to 350 atoms or so, and a charge's images are corrected for in a model of layered dielectrics. Each charge has the lowest form that a search found near that site with the charge kept at the defect. Where a level lies outside the stack's gap, one of its charges is only metastable, and may lie several eV over a form that gives its carrier to the bands. A layer's band edges are calculated apart, in the same functional on a k-mesh, and lined up by the potential at its inner atoms. They are the bulk material's, and lack a thin layer's confinement, though a monolayer's are those of the lone sheet. A crystal's have r²SCAN's shift from spin–orbit coupling, which nothing else has, and a glass's lie in the tails of its bands. Against 10 measured levels of dangling bonds at Si and SiC under SiO₂, HSE06 was 0.58 eV off on average (28% of the gap). That failed our check, as it did no better between like cases than predicting no change. On Si its +1/0 levels were on average 0.31 eV too low (28%), and its 0/−1 levels 0.13 eV too high (12%). On SiC those of a C adatom over a second-layer C, which may not be the measured centre, were 2.01 eV too high (62%). Against 46 measured levels of main-group defects in bulk crystals, placed in the middle of such stacks' channels, HSE06 gave a value for 43, and was 0.13 eV off on average (7% of the gap). That missed our marks, but beat predicting no change between like cases. Against 24 measured levels of transition metals placed likewise, HSE06 was 0.18 eV off on average (13% of the gap). That passed our check. Against 9 measured levels in insulators, which are less surely assigned, HSE06 gave a value for 7, and was 0.54 eV off on average (8% of the insulator's calculated gap), mostly too low. That missed our marks, but beat predicting no change between like cases. Against 36 measured valence offsets at insulators, HSE06 was 0.73 eV off on average (36% of their size), mostly too low. That missed our marks, but beat predicting no change between like cases. HSE06's isotropic hyperfine couplings were a median of 22% from 9 measured ones. That missed our marks, but beat predicting no change between like cases."], "members": [{"member": "in charge −1, 0.3 Å into the monolayer WSe₂ from interface 1, monolayer WSe₂ under amorphous Al₂O₃; in charge −2, 0.5 Å into the amorphous Al₂O₃ from interface 1, monolayer WSe₂ under amorphous Al₂O₃ (started beside Se30)", "note": "In HSE06 these two charges are never the lowest together. In HSE06's charge 0 and −1 the whole sheet has slid along the film, as only so small a cell allows. That is in its energy. In HSE06's charge 0 and −1 the atoms that have moved or rebonded reach nearly or right across the cell, so that form may need its own periodic images. In HSE06 the far atoms' potential fits the model of charge −2 poorly, so its correction is less sure.", "HSE06": 0.12, "HISS": 0.13, "TASK": -0.14, "r²SCAN": -0.12}, {"member": "in charge −1, 0.3 Å into the monolayer WSe₂ from interface 1, monolayer WSe₂ under amorphous Al₂O₃; in charge −2, 0.5 Å into the amorphous Al₂O₃ from interface 1, monolayer WSe₂ under amorphous Al₂O₃ (started beside O147)", "note": "In HSE06 these two charges are never the lowest together. In HSE06's charge 0 and −1 the whole sheet has slid along the film, as only so small a cell allows. That is in its energy. In HSE06's charge 0 and −1 the atoms that have moved or rebonded reach nearly or right across the cell, so that form may need its own periodic images. In HSE06 the far atoms' potential fits the model of charge −2 poorly, so its correction is less sure.", "HSE06": 0.12, "HISS": 0.13, "TASK": -0.14, "r²SCAN": -0.12}, {"member": "in charge −1, 0.0 Å into the amorphous Al₂O₃ from interface 1, monolayer WSe₂ under amorphous Al₂O₃; in charge −2, 0.5 Å into the amorphous Al₂O₃ from interface 1, monolayer WSe₂ under amorphous Al₂O₃ (started beside O201)", "note": "In HSE06 these two charges are never the lowest together. In charge −1 the atoms ended in different forms in HSE06 and r²SCAN, so part of their difference is one of structure. In HSE06's charge −1 the stack has rebonded well beyond the defect, and an atom over 5 Å away has moved by over 1 Å. Its energy and levels include that rearrangement. In HSE06's charge −1 the whole sheet has slid along the film, as only so small a cell allows. That is in its energy. In HSE06's charge −2 one of the stack's own H atoms has left its bond (O154–H214), which makes another defect. Its energy and levels include that reaction. In HSE06's charge −1 and −2 the added atom has pushed one of the stack's own over 2 Å away. The place given is the added atom's, and the trap may lie several Å from it. In HSE06's charge −1 the atoms that have moved or rebonded reach nearly or right across the cell, so that form may need its own periodic images. ", "HSE06": -0.58, "HISS": -0.66, "TASK": -0.91, "r²SCAN": -0.89}, {"member": "in charge −1, 3.0 Å into the amorphous Al₂O₃ from interface 1, monolayer WSe₂ under amorphous Al₂O₃; in charge −2, 2.8 Å into the amorphous Al₂O₃ from interface 1, monolayer WSe₂ under amorphous Al₂O₃ (started beside O191)", "note": "In HSE06 these two charges are never the lowest together.", "HSE06": -0.57, "HISS": -0.57, "TASK": -0.76, "r²SCAN": -0.68}, {"member": "in charge −1, 3.8 Å into the amorphous Al₂O₃ from interface 1, monolayer WSe₂ under amorphous Al₂O₃; in charge −2, 3.6 Å into the amorphous Al₂O₃ from interface 1, monolayer WSe₂ under amorphous Al₂O₃ (started beside O164)", "note": "In HSE06 these two charges are never the lowest together. In charge −1 the atoms ended in different forms in HSE06 and r²SCAN, so part of their difference is one of structure. In HSE06's charge 0, −1 and −2 the added atom has pushed one of the stack's own over 2 Å away. The place given is the added atom's, and the trap may lie several Å from it.", "HSE06": -0.42, "HISS": -0.42, "TASK": -0.62, "r²SCAN": -0.49}], "agreement": {"margin": 0.05, "HISS against HSE06": {"on_each_member's_sign": {"agree": 5, "disagree": 0}, "on_each_pair's_order": {"agree": 8, "disagree": 0, "too_close_to_tell": 2}, "mean_difference": -0.012, "mean_absolute_difference_as_percent_of_the_mean_size": 5.5, "mean_absolute_difference_in_changes_between_members_as_percent_of_their_mean_size": 9.1}, "TASK against HSE06": {"on_each_member's_sign": {"agree": 3, "disagree": 2}, "on_each_pair's_order": {"agree": 8, "disagree": 0, "too_close_to_tell": 2}, "mean_difference": -0.248, "mean_absolute_difference_as_percent_of_the_mean_size": 68.5, "mean_absolute_difference_in_changes_between_members_as_percent_of_their_mean_size": 16.3}, "r²SCAN against HSE06": {"on_each_member's_sign": {"agree": 3, "disagree": 2}, "on_each_pair's_order": {"agree": 8, "disagree": 0, "too_close_to_tell": 2}, "mean_difference": -0.194, "mean_absolute_difference_as_percent_of_the_mean_size": 53.6, "mean_absolute_difference_in_changes_between_members_as_percent_of_their_mean_size": 29.2}}}, {"quantity": "the formation energy of charge −2, in eV, with atoms exchanged with their elements and the Fermi level at the valence edge of monolayer WSe₂", "methods_and_checks": ["Plane-wave PAW DFT, with waves that fade out about a cutoff of 510 eV and end at 561, the one k-point (¼, ¼, ¼) and 0.01 eV of Gaussian smearing. The meta-GGA r²SCAN and the screened hybrid HSE06 each relaxed all the atoms, at a fixed lattice. In this stack r²SCAN has rVV10 and HSE06 has D3(BJ), and the others have no dispersion. In the model that corrects for periodic images, the sheet has its bulk crystal's permittivities over one layer's spacing, and a further 0.6 Å of vacuum, with smoothed edges, parts it from the insulator on each side. That width was fitted to the far atoms' potentials in 58 charged states of such stacks with glasses, and in five with h-BN. Each cell is a periodic stack of 200 to 350 atoms or so, and a charge's images are corrected for in a model of layered dielectrics. Each charge has the lowest form that a search found near that site with the charge kept at the defect. Where a level lies outside the stack's gap, one of its charges is only metastable, and may lie several eV over a form that gives its carrier to the bands. A layer's band edges are calculated apart, in the same functional on a k-mesh, and lined up by the potential at its inner atoms. They are the bulk material's, and lack a thin layer's confinement, though a monolayer's are those of the lone sheet. A crystal's have r²SCAN's shift from spin–orbit coupling, which nothing else has, and a glass's lie in the tails of its bands. Against 10 measured levels of dangling bonds at Si and SiC under SiO₂, HSE06 was 0.58 eV off on average (28% of the gap). That failed our check, as it did no better between like cases than predicting no change. On Si its +1/0 levels were on average 0.31 eV too low (28%), and its 0/−1 levels 0.13 eV too high (12%). On SiC those of a C adatom over a second-layer C, which may not be the measured centre, were 2.01 eV too high (62%). Against 46 measured levels of main-group defects in bulk crystals, placed in the middle of such stacks' channels, HSE06 gave a value for 43, and was 0.13 eV off on average (7% of the gap). That missed our marks, but beat predicting no change between like cases. Against 24 measured levels of transition metals placed likewise, HSE06 was 0.18 eV off on average (13% of the gap). That passed our check. Against 9 measured levels in insulators, which are less surely assigned, HSE06 gave a value for 7, and was 0.54 eV off on average (8% of the insulator's calculated gap), mostly too low. That missed our marks, but beat predicting no change between like cases. Against 36 measured valence offsets at insulators, HSE06 was 0.73 eV off on average (36% of their size), mostly too low. That missed our marks, but beat predicting no change between like cases. HSE06's isotropic hyperfine couplings were a median of 22% from 9 measured ones. That missed our marks, but beat predicting no change between like cases."], "members": [{"member": "0.5 Å into the amorphous Al₂O₃ from interface 1, monolayer WSe₂ under amorphous Al₂O₃ (started beside O201)", "note": "In charge −1 the atoms ended in different forms in HSE06 and r²SCAN, so part of their difference is one of structure. In HSE06's charge −1 the stack has rebonded well beyond the defect, and an atom over 5 Å away has moved by over 1 Å. Its energy and levels include that rearrangement. In HSE06's charge −1 the whole sheet has slid along the film, as only so small a cell allows. That is in its energy. In HSE06's charge −2 one of the stack's own H atoms has left its bond (O154–H214), which makes another defect. Its energy and levels include that reaction. In HSE06's charge −1 and −2 the added atom has pushed one of the stack's own over 2 Å away. The place given is the added atom's, and the trap may lie several Å from it. In HSE06's charge −1 the atoms that have moved or rebonded reach nearly or right across the cell, so that form may need its own periodic images. ", "HSE06": 0.09}, {"member": "0.5 Å into the amorphous Al₂O₃ from interface 1, monolayer WSe₂ under amorphous Al₂O₃ (started beside Se30)", "note": "In HSE06's charge 0 and −1 the whole sheet has slid along the film, as only so small a cell allows. That is in its energy. In HSE06's charge 0 and −1 the atoms that have moved or rebonded reach nearly or right across the cell, so that form may need its own periodic images. In HSE06 the far atoms' potential fits the model of charge −2 poorly, so its correction is less sure.", "r²SCAN": -0.08}, {"member": "0.5 Å into the amorphous Al₂O₃ from interface 1, monolayer WSe₂ under amorphous Al₂O₃ (started beside O147)", "note": "In HSE06's charge 0 and −1 the whole sheet has slid along the film, as only so small a cell allows. That is in its energy. In HSE06's charge 0 and −1 the atoms that have moved or rebonded reach nearly or right across the cell, so that form may need its own periodic images. In HSE06 the far atoms' potential fits the model of charge −2 poorly, so its correction is less sure.", "r²SCAN": -0.08}, {"member": "2.8 Å into the amorphous Al₂O₃ from interface 1, monolayer WSe₂ under amorphous Al₂O₃ (started beside O191)", "HSE06": 0.23, "HISS": 0.49}, {"member": "3.6 Å into the amorphous Al₂O₃ from interface 1, monolayer WSe₂ under amorphous Al₂O₃ (started beside O164)", "note": "In charge −1 the atoms ended in different forms in HSE06 and r²SCAN, so part of their difference is one of structure. In HSE06's charge 0, −1 and −2 the added atom has pushed one of the stack's own over 2 Å away. The place given is the added atom's, and the trap may lie several Å from it.", "r²SCAN": 0.6}]}]}